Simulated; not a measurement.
{"formula": "Ba3Au2In9", "space_group": "Immm", "property": "Bader charges", "method": {"name": "r²SCAN, with Bader's analysis of the density", "program": "our DFT code", "known_error": "In our tests on over 100 crystals, our DFT code's and VASP's mean charges of an element differed by 0.01 e in the median, and by about 0.3 e at most, in perchlorates, where our DFT code's match a calculation with all the electrons."}, "notes": ["Sites are numbered by element in the order of the structure's list, and are given only where an element's atoms differ by 0.05 e or more.", "A Bader charge is not an oxidation state: in a salt it's usually smaller, and in an alloy it also counts how the atoms share the space.", "Our own script averages the atoms' charges, and gives any maximum of the density on a bond between two like atoms of a non-metal or metalloid to those atoms.", "Electrons between the atoms, as in an electride, count as an atom's unless the density has a maximum there.", "The values leave out spin–orbit coupling."], "structure": {"cell": {"a": 4.947, "b": 11.158, "c": 14.301}, "sites": [["Ba", "2a", 0, 0, 0], ["Ba", "4i", 0, 0, 0.3137], ["Au", "4h", 0, 0.218, 0.5], ["In", "2d", 0.5, 0, 0.5], ["In", "8l", 0, 0.2797, 0.133], ["In", "8l", 0, 0.366, 0.3383]], "relaxed_in": "r²SCAN", "starting_structure": "a calculated one from the Alexandria database"}, "values": {"mean_charges_e": {"Ba": 1.2, "Au": -0.94, "In": -0.19}, "charges_of_unlike_sites_e": {"In1": -0.13, "In2": -0.14, "In3": -0.26}, "mean_basin_volumes_Å3": {"Ba": 27.9, "Au": 29.3, "In": 28.1}}, "ground_state": {"method": "r²SCAN", "program": "our DFT code", "energy_above_hull_meV_per_atom": 84, "magnetic_order": "none"}, "run_times": {"this_property": ["Our DFT code, r²SCAN single point with Bader charges (14 atoms, 288 k-points): 36 s on 16 vCPUs (Intel Xeon)."]}}